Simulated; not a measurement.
{"material": "amorphous SiO₂/largely crystalline HfO₂ with an oxide layer of 75% La and 25% Ba", "family": "dipole layers between amorphous silica and largely crystalline hafnia", "design": {"dopant": "La", "codopant": "Ba", "share": 25}, "added_cations_1e14_per_cm2": {"Ba": 1.81, "La": 5.44}, "method": "Learned potentials made this structure. NEP89 quenched the two films, and PET-MAD relaxed them, and then, with every mass set to 25 u, melted the middle of the stack at 5000 K, held it at 3200 K for 4.5 ps, cooled it to 1400 K in 9 ps and then to 100 K, and relaxed it. r²SCAN at 500 eV (PAW, Γ point, dipole correction) then relaxed it for up to 12 steps, towards 0.12 eV/Å. Atoms tagged 0 stayed where the potentials put them, and those tagged 2 moved as one body. The undoped stacks' and crystalline oxides' values were calculated beforehand in the DFT code, with the same PAW files. A threshold shift is the vacuum step of a blank, which is the same stack with a layer of HfO₂, less this stack's.", "check_against_measurements": "This method missed its check: for six elements, differences between mean shifts were 0.32 V off, where 0.25 was allowed and predicting no change gives 0.44. That supports a large change's direction, and not its size. The other quantities are unchecked. No measured shift was compared for Ba.", "limits": "There is no silicon channel, gate metal or fixed charge, and the layer was put at the interface by hand. The potentials have no explicit long-range electrostatics. PET-MAD's energies favour large dipoles more than r²SCAN's do, so it probably exaggerates differences between layers. The slab's free faces can set its gap. The melt's height is fixed by an assumed volume for each oxide, which the added thickness mostly repeats.", "note": "This is one small glass. Its step scatters from glass to glass by 0.6 to 1.2 V, depending on the layer, so only the mean of many is a prediction. A state's shares are as the DFT code divides it among the atoms, and another division would give other shares.", "zero_of_the_shifts": "The blank only adds HfO₂ to HfO₂, which should shift nothing, yet its vacuum step lies 0.26 ± 0.05 V from that of the stack with no layer, for an unknown cause. So the zero of these shifts is unsure by about that much, and those from the blank were mostly more negative than the measured ones.", "threshold_shift_of_all_cells_V": {"mean": -0.888, "standard_error": 0.074, "cells": 128, "mean_from_the_stack_with_no_layer": -0.624}, "r2SCAN": {"vacuum_step_hafnia_less_silica_eV": -0.44, "slab_gap_eV": 3.77, "highest_filled_state_shares": {"O": 0.94, "Si": 0.0, "Hf": 0.04, "La": 0.01, "Ba": 0.0}, "lowest_empty_state_shares": {"O": 0.52, "Si": 0.06, "Hf": 0.01, "La": 0.39, "Ba": 0.02}, "threshold_shift_V": -1.186, "largest_force_left_eV_per_angstrom": 0.08, "dopants": {"Ba": {"effective_coordination_number": 5.0, "oxygen_bond_angstrom": 2.724, "share_of_its_oxygens_on_Si": 0.73, "share_of_its_oxygens_on_Hf": 0.27}, "La": {"effective_coordination_number": 5.08, "oxygen_bond_angstrom": 2.401, "share_of_its_oxygens_on_Si": 0.63, "share_of_its_oxygens_on_Hf": 0.41}}, "Si_O_Si_bridges": 41, "oxygens_on_one_Si": 15, "O_O_bonds": 0}, "structure_from_the_learned_potentials": {"cell_angstrom": [10.5, 10.5, 30.0], "elements": "O Si O O O O O O O O O O O Si Si Si O O Si Si O O O O Si Si O Si Si O Si O Si O O O O Si O Si Si O O O Si O O O O O Si O O O O O O O Si O Si O Si O O Si Si Si Si O O O O Hf O O O Hf O O O Hf O O Hf O O Hf Hf O O Hf O O O O Hf O O O O Hf Hf O Hf O Hf Hf O Hf O O O Hf O O Hf O O Hf O O O Hf Hf O Hf O O O O Hf Hf O O Hf O O O O O Hf O O La O O O La O Ba O O La O O O La Ba O La O La", "tags": "1001100011101111001100100000111001101100011111010110100111100001110011001211212221112211222111111221212222212112122211212211211122122112211122211111111111111111111", "positions_angstrom": [[9.385, 8.874, 12.914], [8.002, 7.991, 6.271], [7.133, 3.147, 7.642], [8.129, 6.354, 9.577], [1.125, 6.931, 10.677], [8.863, 3.274, 5.734], [6.727, 7.056, 5.885], [1.797, 2.548, 8.721], [6.78, 4.325, 10.306], [5.274, 7.01, 18.677], [2.211, 5.237, 15.56], [3.029, 1.208, 6.807], [9.989, 0.228, 11.17], [5.837, 0.031, 12.149], [7.782, 3.154, 10.851], [5.46, 0.804, 17.517], [7.755, 9.486, 5.61], [6.931, 1.698, 5.385], [5.647, 7.717, 13.473], [4.222, 6.789, 11.11], [6.109, 5.636, 8.017], [7.339, 0.576, 7.746], [0.897, 4.424, 9.964], [2.779, 5.827, 8.623], [5.842, 5.8, 6.43], [6.678, 1.872, 8.513], [9.803, 2.257, 8.19], [6.895, 0.259, 6.187], [3.684, 9.638, 9.919], [10.497, 3.824, 14.904], [1.35, 4.658, 14.32], [10.271, 7.116, 8.402], [10.006, 3.238, 6.872], [2.173, 10.273, 10.074], [5.494, 1.407, 12.875], [5.298, 10.439, 6.189], [5.642, 6.607, 10.412], [7.094, 6.317, 14.778], [10.113, 4.796, 7.317], [2.876, 5.554, 7.023], [8.895, 7.682, 9.061], [7.066, 1.903, 10.062], [6.512, 4.853, 14.993], [4.765, 10.419, 10.874], [8.856, 9.599, 11.597], [1.066, 2.016, 10.9], [8.03, 8.326, 7.856], [3.234, 5.491, 11.005], [1.516, 6.285, 6.438], [5.578, 9.28, 13.175], [1.138, 0.399, 11.195], [4.183, 9.732, 8.355], [7.778, 3.072, 12.443], [0.881, 2.665, 6.222], [4.234, 6.1, 6.3], [9.01, 8.64, 10.307], [1.637, 10.476, 12.644], [4.357, 7.044, 12.719], [1.868, 5.699, 9.991], [3.01, 3.944, 6.83], [10.464, 6.344, 6.979], [6.355, 4.455, 5.615], [4.367, 0.51, 7.393], [0.634, 6.016, 13.746], [9.382, 3.157, 10.511], [6.67, 5.726, 9.524], [2.219, 2.569, 7.141], [7.271, 3.165, 6.029], [0.332, 2.889, 9.548], [3.573, 8.121, 10.461], [9.401, 7.14, 5.972], [5.075, 1.674, 8.295], [9.331, 9.492, 18.853], [9.225, 10.021, 24.187], [4.0, 9.913, 20.604], [4.362, 4.161, 17.656], [5.724, 8.558, 22.793], [9.05, 5.988, 20.413], [2.225, 0.781, 22.607], [2.226, 3.306, 22.795], [7.475, 0.815, 24.562], [3.961, 8.545, 18.965], [4.054, 1.146, 16.85], [0.174, 0.845, 16.451], [7.474, 7.439, 23.083], [3.973, 6.065, 24.554], [5.461, 10.024, 18.549], [7.696, 3.086, 19.105], [2.225, 10.023, 24.188], [3.976, 8.873, 24.614], [9.223, 0.775, 22.604], [5.768, 0.54, 20.505], [3.663, 8.484, 16.966], [1.907, 3.629, 13.221], [7.154, 4.935, 19.633], [7.475, 7.124, 20.98], [9.686, 2.52, 16.365], [3.975, 0.815, 24.558], [2.225, 8.556, 22.796], [0.509, 9.759, 20.728], [5.726, 6.032, 22.602], [2.423, 5.986, 20.528], [3.975, 2.19, 23.087], [9.225, 3.301, 22.798], [5.725, 4.774, 24.183], [7.472, 3.625, 24.613], [3.973, 7.442, 23.085], [0.468, 2.966, 19.291], [7.474, 8.873, 24.61], [2.216, 0.456, 20.509], [3.997, 1.953, 20.916], [0.476, 3.622, 24.613], [3.983, 7.301, 20.943], [5.726, 10.024, 24.187], [9.226, 8.552, 22.795], [0.472, 6.063, 24.563], [9.195, 0.274, 20.425], [7.392, 9.987, 20.688], [9.228, 6.025, 22.602], [3.751, 3.214, 19.218], [2.219, 6.03, 22.604], [3.975, 3.624, 24.613], [2.141, 9.681, 18.818], [0.456, 8.374, 19.065], [0.474, 7.436, 23.088], [9.444, 4.071, 20.058], [5.741, 6.142, 20.404], [6.635, 0.741, 16.437], [0.475, 8.872, 24.615], [7.474, 6.066, 24.554], [5.779, 1.966, 18.779], [2.224, 4.774, 24.186], [7.474, 2.188, 23.088], [0.479, 6.936, 20.87], [2.324, 7.06, 18.874], [0.475, 2.187, 23.087], [5.725, 3.307, 22.793], [8.735, 1.794, 14.678], [4.234, 4.76, 20.463], [0.502, 1.824, 20.988], [5.727, 0.781, 22.606], [9.225, 4.773, 24.187], [0.473, 0.813, 24.559], [7.396, 2.05, 20.871], [10.03, 2.514, 12.924], [5.708, 7.35, 15.081], [7.904, 3.172, 17.078], [9.67, 6.706, 18.68], [0.937, 7.901, 12.638], [7.391, 10.28, 11.694], [8.626, 9.508, 16.378], [0.192, 3.842, 17.504], [7.02, 6.873, 13.182], [6.582, 2.537, 14.83], [2.191, 1.815, 18.93], [1.945, 4.274, 19.656], [0.554, 8.315, 16.952], [2.192, 10.243, 16.56], [3.618, 2.802, 11.512], [8.379, 6.794, 15.58], [10.434, 6.084, 16.565], [9.287, 1.722, 18.86], [4.141, 6.121, 16.649]]}, "structure_after_r2SCAN": {"cell_angstrom": [10.5, 10.5, 30.0], "elements": "O Si O O O O O O O O O O O Si Si Si O O Si Si O O O O Si Si O Si Si O Si O Si O O O O Si O Si Si O O O Si O O O O O Si O O O O O O O Si O Si O Si O O Si Si Si Si O O O O Hf O O O Hf O O O Hf O O Hf O O Hf Hf O O Hf O O O O Hf O O O O Hf Hf O Hf O Hf Hf O Hf O O O Hf O O Hf O O Hf O O O Hf Hf O Hf O O O O Hf Hf O O Hf O O O O O Hf O O La O O O La O Ba O O La O O O La Ba O La O La", "tags": "1001100011101111001100100000111001101100011111010110100111100001110011001211212221112211222111111221212222212112122211212211211122122112211122211111111111111111111", "positions_angstrom": [[9.27, 8.926, 12.928], [8.002, 7.991, 6.271], [7.133, 3.147, 7.642], [8.134, 6.35, 9.562], [1.145, 6.915, 10.684], [8.863, 3.274, 5.734], [6.727, 7.056, 5.885], [1.797, 2.548, 8.721], [6.766, 4.341, 10.308], [5.508, 6.7, 18.559], [2.468, 4.954, 15.482], [3.029, 1.208, 6.807], [9.945, 0.226, 11.112], [5.825, 0.003, 12.118], [7.782, 3.178, 10.847], [5.694, 0.516, 17.42], [7.755, 9.486, 5.61], [6.931, 1.698, 5.385], [5.787, 7.646, 13.418], [4.24, 6.792, 11.128], [6.109, 5.636, 8.017], [7.339, 0.576, 7.746], [0.93, 4.403, 9.987], [2.779, 5.827, 8.623], [5.842, 5.8, 6.43], [6.678, 1.872, 8.513], [9.803, 2.257, 8.19], [6.895, 0.259, 6.187], [3.66, 9.627, 9.912], [10.693, 3.65, 14.844], [1.548, 4.489, 14.25], [10.271, 7.116, 8.402], [10.006, 3.238, 6.872], [2.147, 10.26, 9.972], [5.508, 1.356, 12.891], [5.298, 10.439, 6.189], [5.645, 6.649, 10.382], [7.228, 6.195, 14.665], [10.113, 4.796, 7.317], [2.876, 5.554, 7.023], [8.895, 7.682, 9.061], [7.056, 1.93, 10.058], [6.486, 4.806, 14.968], [4.717, 10.442, 10.869], [8.812, 9.619, 11.569], [1.054, 1.955, 10.866], [8.03, 8.326, 7.856], [3.269, 5.488, 10.995], [1.516, 6.285, 6.438], [5.655, 9.202, 13.092], [1.102, 0.325, 11.116], [4.183, 9.732, 8.355], [7.793, 3.09, 12.435], [0.881, 2.665, 6.222], [4.234, 6.1, 6.3], [9.032, 8.603, 10.327], [1.586, 10.278, 12.525], [4.453, 6.976, 12.735], [1.895, 5.684, 10.011], [3.01, 3.944, 6.83], [10.464, 6.344, 6.979], [6.355, 4.455, 5.615], [4.367, 0.51, 7.393], [0.836, 5.894, 13.781], [9.377, 3.181, 10.473], [6.666, 5.74, 9.526], [2.219, 2.569, 7.141], [7.271, 3.165, 6.029], [0.336, 2.88, 9.552], [3.58, 8.128, 10.496], [9.401, 7.14, 5.972], [5.075, 1.674, 8.295], [9.576, 9.223, 18.746], [9.455, 9.676, 24.08], [4.233, 9.587, 20.498], [4.593, 3.824, 17.529], [5.955, 8.212, 22.687], [9.27, 5.662, 20.324], [2.455, 0.435, 22.5], [2.456, 2.96, 22.688], [7.706, 0.469, 24.456], [4.175, 8.221, 18.843], [4.311, 0.881, 16.717], [0.337, 0.579, 16.219], [7.704, 7.094, 22.976], [4.203, 5.72, 24.448], [5.674, 9.719, 18.42], [7.924, 2.787, 19.021], [2.456, 9.677, 24.081], [4.206, 8.528, 24.508], [9.453, 0.43, 22.497], [5.991, 0.21, 20.4], [3.854, 8.18, 16.863], [2.032, 3.513, 13.079], [7.385, 4.622, 19.558], [7.701, 6.806, 20.878], [9.861, 2.267, 16.281], [4.205, 0.47, 24.451], [2.455, 8.21, 22.689], [0.726, 9.44, 20.646], [5.956, 5.686, 22.495], [2.652, 5.662, 20.418], [4.205, 1.845, 22.981], [9.455, 2.955, 22.692], [5.955, 4.429, 24.077], [7.702, 3.28, 24.506], [4.204, 7.096, 22.978], [0.702, 2.656, 19.179], [7.704, 8.528, 24.503], [2.445, 0.138, 20.412], [4.216, 1.629, 20.801], [0.706, 3.277, 24.506], [4.21, 6.974, 20.832], [5.956, 9.678, 24.08], [9.457, 8.207, 22.688], [0.702, 5.718, 24.456], [9.418, -0.013, 20.316], [7.623, 9.672, 20.559], [9.458, 5.679, 22.496], [3.976, 2.894, 19.1], [2.449, 5.684, 22.498], [4.206, 3.279, 24.506], [2.359, 9.355, 18.756], [0.669, 8.067, 18.993], [0.705, 7.09, 22.982], [9.672, 3.751, 19.949], [5.969, 5.838, 20.295], [6.888, 0.509, 16.357], [0.706, 8.526, 24.508], [7.704, 5.721, 24.448], [6.004, 1.658, 18.687], [2.455, 4.428, 24.08], [7.704, 1.842, 22.982], [0.706, 6.611, 20.771], [2.532, 6.739, 18.773], [0.706, 1.842, 22.98], [5.955, 2.962, 22.686], [8.83, 1.726, 14.582], [4.473, 4.448, 20.318], [0.718, 1.5, 20.866], [5.958, 0.436, 22.499], [9.455, 4.427, 24.08], [0.703, 0.467, 24.452], [7.651, 1.715, 20.76], [10.071, 2.501, 12.858], [5.966, 7.346, 15.029], [8.085, 2.975, 16.994], [9.863, 6.422, 18.601], [0.781, 7.83, 12.664], [7.347, 10.285, 11.564], [8.798, 9.223, 16.305], [0.423, 3.549, 17.405], [7.107, 6.729, 13.062], [6.68, 2.408, 14.865], [2.407, 1.478, 18.794], [2.175, 3.94, 19.576], [0.753, 8.038, 16.864], [2.387, 10.019, 16.527], [3.699, 2.749, 11.379], [8.597, 6.54, 15.391], [10.642, 5.823, 16.494], [9.513, 1.435, 18.69], [4.436, 5.814, 16.511]]}, "run_times": ["melt and quench of 2 cells with the learned potential PET-MAD, 64 runs (163 atoms): 2,052 to 6,384 s each on 4 vCPUs (AMD EPYC, Intel Xeon).", "r²SCAN relaxation, 128 runs (163 atoms): 150 to 1,364 s each on 16 vCPUs (AMD EPYC, Intel Xeon).", "HSE06 single point, 4 runs (163 atoms): 572 to 714 s each on 16 vCPUs (AMD EPYC)."]}